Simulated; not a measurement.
{"material": "amorphous Si₁O₁.₂₂N₀.₅₂ on GaN", "family": "amorphous insulators on GaN and silicon carbide", "design": {"channel": "GaN", "host": "Si", "guest": null, "share": 0.1, "nitrogen": 0.3}, "what": "one cell of amorphous Si₁O₁.₂₂N₀.₅₂", "formula": "N22O53Si43", "method": "Quenched from the melt with the learned potential PET-MAD, which also gave the vibrations, and relaxed with its cell in r²SCAN (our DFT code). The gap with vibrations is from one snapshot, so its difference from the gap at rest is noisy. A gap is at Γ. It passes over one filled level for every 20 anions, and up to as many empty ones that are spread over fewer than ten atoms. The optical permittivity is from r²SCAN in VASP.", "check_against_measurements": {"summary": "Barriers for holes were compared with 18 photoemission values from three groups, mostly of simple oxides on GaN. A change of insulator within one group's values was 0.63 eV off, against 1.03 eV for predicting no change, but among the metal oxides alone it was hardly better than predicting no change. Barriers for electrons failed the same check (1.6 eV off, no better than no change), and oxynitrides, the interface's own dipole and the other properties are unchecked.", "properties": {"barrier for holes": {"bar": "missed, with an error in a change of 0.63 eV, where 0.5 was allowed and predicting no change gives 1.03", "least_change_taken_as_resolved": "0.65 eV"}}, "failed": {"barrier for electrons": "an error in a change of 1.63 eV, against a bar of 0.50 and 1.60 for predicting no change"}}, "known_limit": "Against 12 measured cases on GaN and SiC, ten of this method's conduction edges were within about 0.8 eV, as often high as low. MgO's was about 3 eV too low, and that of an oxide of Al and Ti 1.5 eV too high. So a change in the barrier for electrons between insulators was no better than predicting none.", "caveats": ["By our own rule, a cell is partly crystallised if its cations' strongest Bragg peak is over half a perfect crystal's. Glassy ones have 0.15 to 0.4 of it, and some lie between.", "The hybrid's gaps of these glasses can miss those of real films by about 2 eV either way. Silica's is 9.9 eV against a measured 8.9 (Afanas'ev and Stesmans, 2000), and MgO's barriers on GaN are 2.3 eV for holes and 0.1 for electrons, against a measured 1.2 and 2.8 (Supardan and colleagues, 2019)."], "quench_ps": 13.8, "partly_crystallised": false, "density_g_cm3": 2.451, "optical_permittivity_zz": 2.638, "gap_ev": {"r2scan": 3.633, "hse06": 4.578, "dielectric_dependent_pbe0": 6.507, "dielectric_dependent_pbe0_with_vibrations": 6.333}, "cations": {"Si": {"anions_around": 3.953, "median_bond_angstrom": 1.641}}, "largest_force_left_ev_angstrom": 0.053, "structure_from_learned_potential": {"lattice_angstrom": [[11.708, 0.0, 0.0], [0.0, 11.708, 0.0], [0.0, 0.0, 11.708]], "sites_fractional": [["N", 0.0316, 0.0835, 0.2679], ["O", 0.4175, 0.7923, 0.2647], ["N", 0.4052, 0.2475, 0.2982], ["O", 0.2202, 0.6046, 0.0593], ["N", 0.7316, 0.3678, 0.5281], ["O", 0.2597, 0.8203, 0.0847], ["O", 0.8318, 0.9545, 0.7066], ["Si", 0.0373, 0.4407, 0.6403], ["O", 0.6187, 0.3706, 0.6951], ["O", 0.0113, 0.0264, 0.604], ["O", 0.4499, 0.9652, 0.8869], ["N", 0.6022, 0.7091, 0.3749], ["O", 0.4045, 0.2216, 0.0604], ["N", 0.0087, 0.1382, 0.839], ["Si", 0.96, 0.9219, 0.6767], ["O", 0.2061, 0.682, 0.6574], ["Si", 0.5254, 0.6227, 0.8097], ["Si", 0.3399, 0.9499, 0.5915], ["O", 0.9228, 0.3871, 0.5747], ["O", 0.905, 0.901, 0.1595], ["O", 0.02, 0.5728, 0.6642], ["Si", 0.3463, 0.9778, 0.8006], ["Si", 0.5705, 0.782, 0.2634], ["Si", 0.7995, 0.6001, 0.1078], ["Si", 0.4354, 0.2671, 0.4465], ["O", 0.8755, 0.4613, 0.3542], ["Si", 0.1745, 0.7293, 0.0127], ["O", 0.804, 0.1307, 0.9373], ["O", 0.5761, 0.123, 0.1625], ["Si", 0.155, 0.1305, 0.8314], ["Si", 0.1843, 0.3051, 0.4833], ["Si", 0.0706, 0.7018, 0.6359], ["O", 0.8833, 0.9859, 0.3725], ["O", 0.1814, 0.1534, 0.6977], ["Si", 0.1305, 0.0917, 0.5859], ["O", 0.1029, 0.1936, 0.4986], ["Si", 0.9312, 0.5571, 0.2647], ["O", 0.1455, 0.4106, 0.5609], ["N", 0.64, 0.3124, 0.9196], ["O", 0.807, 0.5032, 0.7207], ["Si", 0.9286, 0.8303, 0.0394], ["N", 0.6155, 0.1107, 0.7942], ["Si", 0.7468, 0.6198, 0.6755], ["N", 0.8201, 0.2723, 0.7611], ["N", 0.9133, 0.5073, 0.1191], ["Si", 0.7315, 0.8549, 0.6925], ["O", 0.793, 0.7346, 0.7357], ["O", 0.0152, 0.1056, 0.0523], ["N", 0.6341, 0.9386, 0.0077], ["Si", 0.5661, 0.9884, 0.1325], ["Si", 0.0644, 0.1785, 0.1603], ["Si", 0.9128, 0.3679, 0.0824], ["Si", 0.6553, 0.7894, 0.0093], ["N", 0.0394, 0.752, 0.0328], ["N", 0.0256, 0.8108, 0.714], ["O", 0.4391, 0.5577, 0.0779], ["O", 0.453, 0.2649, 0.7738], ["Si", 0.5445, 0.3623, 0.8189], ["N", 0.6793, 0.5221, 0.0663], ["O", 0.2178, 0.2209, 0.9112], ["Si", 0.7201, 0.2042, 0.8521], ["Si", 0.3385, 0.8834, 0.1722], ["O", 0.0578, 0.845, 0.3187], ["O", 0.2787, 0.9335, 0.2882], ["O", 0.2341, 0.734, 0.3919], ["O", 0.1799, 0.3331, 0.3503], ["Si", 0.9745, 0.9403, 0.2715], ["Si", 0.325, 0.8315, 0.3733], ["O", 0.5051, 0.3893, 0.4624], ["O", 0.2172, 0.746, 0.88], ["O", 0.2265, 0.0132, 0.8595], ["O", 0.3912, 0.8754, 0.4879], ["O", 0.2912, 0.4024, 0.9932], ["Si", 0.2726, 0.3121, 0.2512], ["O", 0.3043, 0.4387, 0.2049], ["Si", 0.9314, 0.0715, 0.9471], ["O", 0.8216, 0.6487, 0.2365], ["Si", 0.278, 0.268, 0.0237], ["N", 0.5296, 0.2052, 0.5555], ["O", 0.3137, 0.2661, 0.5117], ["Si", 0.5022, 0.1556, 0.6946], ["O", 0.0439, 0.7269, 0.5035], ["O", 0.6137, 0.6065, 0.7041], ["O", 0.5674, 0.3425, 0.1476], ["Si", 0.0924, 0.7189, 0.3735], ["N", 0.8701, 0.2315, 0.4006], ["Si", 0.5891, 0.9822, 0.87], ["O", 0.4286, 0.9675, 0.1157], ["N", 0.4055, 0.046, 0.6816], ["Si", 0.5964, 0.3377, 0.555], ["N", 0.0541, 0.6055, 0.3047], ["Si", 0.791, 0.3786, 0.6623], ["O", 0.9507, 0.3385, 0.9512], ["O", 0.7535, 0.6326, 0.5368], ["N", 0.5961, 0.7299, 0.1314], ["N", 0.6771, 0.8534, 0.564], ["O", 0.9894, 0.2946, 0.1706], ["O", 0.6056, 0.9176, 0.2443], ["O", 0.5044, 0.4865, 0.8559], ["Si", 0.9268, 0.1175, 0.3625], ["Si", 0.4892, 0.2314, 0.1715], ["Si", 0.2844, 0.7241, 0.7618], ["Si", 0.6664, 0.3743, 0.0548], ["O", 0.7995, 0.7419, 0.0276], ["Si", 0.9542, 0.2788, 0.826], ["O", 0.784, 0.3169, 0.0953], ["N", 0.203, 0.2326, 0.146], ["Si", 0.3108, 0.5064, 0.0831], ["O", 0.0393, 0.3595, 0.7524], ["O", 0.9121, 0.9349, 0.944], ["O", 0.2243, 0.0026, 0.5375], ["Si", 0.6764, 0.7391, 0.486], ["Si", 0.8505, 0.3615, 0.4431], ["O", 0.6406, 0.8809, 0.7946], ["N", 0.4098, 0.6772, 0.7648], ["Si", 0.5617, 0.6109, 0.0529], ["N", 0.5879, 0.6869, 0.928], ["O", 0.3054, 0.8722, 0.7107]]}, "structure_after_r2scan": {"lattice_angstrom": [[11.886, -0.106, -0.166], [-0.106, 11.549, 0.021], [-0.166, 0.021, 11.668]], "sites_fractional": [["N", 0.0323, 0.0838, 0.27], ["O", 0.414, 0.7907, 0.2607], ["N", 0.4038, 0.2515, 0.2988], ["O", 0.2227, 0.6101, 0.0622], ["N", 0.7336, 0.3631, 0.5273], ["O", 0.2509, 0.8293, 0.0817], ["O", 0.8347, 0.9564, 0.7003], ["Si", 0.0389, 0.4395, 0.6409], ["O", 0.6221, 0.3702, 0.6939], ["O", 0.0091, 0.029, 0.5948], ["O", 0.4543, 0.9608, 0.8818], ["N", 0.5915, 0.7093, 0.3796], ["O", 0.3978, 0.223, 0.062], ["N", 0.0089, 0.1344, 0.8377], ["Si", 0.9596, 0.9236, 0.6701], ["O", 0.2053, 0.68, 0.6573], ["Si", 0.5246, 0.6239, 0.8111], ["Si", 0.3366, 0.9489, 0.5905], ["O", 0.9229, 0.3849, 0.5758], ["O", 0.9113, 0.8972, 0.1563], ["O", 0.0202, 0.5729, 0.6631], ["Si", 0.3476, 0.9795, 0.7996], ["Si", 0.5662, 0.7821, 0.2651], ["Si", 0.7992, 0.6006, 0.1086], ["Si", 0.4352, 0.2721, 0.4472], ["O", 0.8739, 0.4551, 0.3533], ["Si", 0.1715, 0.731, 0.0092], ["O", 0.8069, 0.1291, 0.9358], ["O", 0.5703, 0.1265, 0.1676], ["Si", 0.154, 0.1279, 0.8307], ["Si", 0.1885, 0.3098, 0.4832], ["Si", 0.0723, 0.7032, 0.634], ["O", 0.8903, 0.976, 0.3709], ["O", 0.1783, 0.1515, 0.697], ["Si", 0.1306, 0.0903, 0.5817], ["O", 0.1101, 0.1937, 0.4925], ["Si", 0.9307, 0.5534, 0.2661], ["O", 0.1444, 0.4109, 0.563], ["N", 0.6438, 0.3117, 0.9178], ["O", 0.8078, 0.504, 0.7207], ["Si", 0.9297, 0.8264, 0.036], ["N", 0.616, 0.1108, 0.7923], ["Si", 0.7443, 0.6207, 0.6799], ["N", 0.8216, 0.2713, 0.7614], ["N", 0.9095, 0.5067, 0.1189], ["Si", 0.7327, 0.8565, 0.698], ["O", 0.7953, 0.736, 0.74], ["O", 0.0154, 0.1033, 0.0528], ["N", 0.6325, 0.9435, 0.0139], ["Si", 0.5628, 0.9908, 0.1356], ["Si", 0.0639, 0.1796, 0.1612], ["Si", 0.9101, 0.3657, 0.0826], ["Si", 0.655, 0.7929, 0.0127], ["N", 0.0369, 0.7468, 0.0233], ["N", 0.0276, 0.8138, 0.709], ["O", 0.44, 0.56, 0.0767], ["O", 0.4553, 0.2649, 0.7704], ["Si", 0.5483, 0.3621, 0.8163], ["N", 0.6789, 0.522, 0.0671], ["O", 0.2134, 0.2235, 0.9103], ["Si", 0.7227, 0.2045, 0.8514], ["Si", 0.3366, 0.8857, 0.1698], ["O", 0.0661, 0.842, 0.3131], ["O", 0.2826, 0.936, 0.2868], ["O", 0.2367, 0.7295, 0.3891], ["O", 0.184, 0.3406, 0.3502], ["Si", 0.9805, 0.9366, 0.2703], ["Si", 0.3261, 0.8296, 0.3707], ["O", 0.5093, 0.3946, 0.4627], ["O", 0.2184, 0.744, 0.8785], ["O", 0.2324, 0.0145, 0.8604], ["O", 0.3891, 0.8766, 0.4878], ["O", 0.2878, 0.4068, 0.993], ["Si", 0.2725, 0.3164, 0.2523], ["O", 0.3071, 0.4438, 0.2056], ["Si", 0.9317, 0.0691, 0.9455], ["O", 0.8248, 0.648, 0.2383], ["Si", 0.2734, 0.2708, 0.0246], ["N", 0.5284, 0.2054, 0.5533], ["O", 0.3172, 0.276, 0.5135], ["Si", 0.5028, 0.1558, 0.6924], ["O", 0.0487, 0.7281, 0.5], ["O", 0.6141, 0.6081, 0.7102], ["O", 0.5664, 0.344, 0.144], ["Si", 0.0963, 0.7146, 0.3717], ["N", 0.8681, 0.2222, 0.4049], ["Si", 0.5916, 0.9832, 0.872], ["O", 0.4277, 0.9669, 0.1119], ["N", 0.4021, 0.0483, 0.6797], ["Si", 0.5996, 0.3377, 0.5536], ["N", 0.055, 0.5982, 0.3056], ["Si", 0.7945, 0.378, 0.6618], ["O", 0.9498, 0.3356, 0.9529], ["O", 0.745, 0.6339, 0.5406], ["N", 0.5992, 0.7309, 0.1354], ["N", 0.6643, 0.8523, 0.5743], ["O", 0.988, 0.2938, 0.1722], ["O", 0.6001, 0.9201, 0.2498], ["O", 0.5065, 0.4849, 0.8558], ["Si", 0.9283, 0.112, 0.3629], ["Si", 0.4849, 0.2348, 0.1729], ["Si", 0.2852, 0.7227, 0.7622], ["Si", 0.6669, 0.3725, 0.0549], ["O", 0.7983, 0.7415, 0.0295], ["Si", 0.9555, 0.2769, 0.827], ["O", 0.7828, 0.3134, 0.0965], ["N", 0.2003, 0.2355, 0.1466], ["Si", 0.3119, 0.5112, 0.0833], ["O", 0.0402, 0.3592, 0.7551], ["O", 0.9089, 0.9313, 0.9409], ["O", 0.22, 0.9979, 0.5367], ["Si", 0.6652, 0.7396, 0.4927], ["Si", 0.85, 0.355, 0.4438], ["O", 0.654, 0.8817, 0.8075], ["N", 0.4092, 0.6765, 0.7644], ["Si", 0.5629, 0.6107, 0.0553], ["N", 0.5853, 0.6896, 0.9313], ["O", 0.3044, 0.8711, 0.711]]}, "run_times": ["r²SCAN and HSE06 on the channel's crystal in our DFT code (4 atoms): 11 s on 16 vCPUs (Intel Xeon).", "melt, quench and vibrations of the glass with PET-MAD, 6 runs (118 atoms): 2,823 to 2,901 s each on 4 vCPUs (AMD EPYC).", "r²SCAN relaxation of the glass in our DFT code, 6 runs (118 atoms): 81 to 374 s each on 16 vCPUs (AMD EPYC, Intel Xeon).", "levels of the glass in our DFT code, once with HSE06 and twice with dielectric-dependent PBE0, 6 runs (118 atoms): 159 to 203 s each on 16 vCPUs (AMD EPYC).", "melt and quench of the insulator on the channel with PET-MAD, 10 runs (302 atoms): 615 to 4,286 s each on 16 vCPUs (AMD EPYC, Intel Xeon).", "r²SCAN relaxation of the stack in our DFT code, 10 runs (392 atoms): 285 to 813 s each on 16 vCPUs (AMD EPYC, Intel Xeon)."]}